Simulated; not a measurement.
{"formula": "Ti2Fe5SiB2", "space_group": "P4/mbm", "property": "relaxed structure and formation energy", "method": {"name": "r²SCAN", "program": "dft", "known_error": "On magnetic metals in our tests, it missed measured formation enthalpies by 0.08 eV per atom and volumes by 2% on average. Its competing phases and elements may have used any of our builds. Put on one zero, their energies agreed within 0.13 meV per atom in nine of ten, but about one magnetic run in fifty ended in another state."}, "notes": ["A learned potential took the relaxation's first steps, and DFT finished it. No distortion of lower symmetry was looked for, except any that an order of spins or orbitals brings, so the crystal may be unstable against one.", "The hull is built from a list of measured and predicted phases of these elements, in the same method. Most of those were relaxed by a learned potential and then loosely by DFT, which in a few left the potential's cell as it was.", "In our tests the cohesive energies of 22 transition metals missed by 0.4 eV per atom on average, and a compound carries its elements' errors in proportion.", "The states at the Fermi level are averaged over about 0.1 eV.", "A label such as Fe1 counts that element's sites, in the structure's order.", "Our list of phases has no other structure of this formula, so none was compared.", "r²SCAN puts the magnetic metals Cr, Fe and Co too low in energy beside many of their compounds, so one that has been made can seem unstable, most of all where that element is among its competing phases. In our tests, the formation energies of CoSb, Co₂P, Zr₂Co, HfCo₂, FeGe, FeSi and Cr₃Si lay about 0.1 to 0.2 eV per atom above measured ones, but those of Pt's alloys with Cr or Fe (CrPt₃, FePt, FePt₃ and Fe₃Pt) lay about as far below.", "r²SCAN can give a metal moments that are too large, or that the real one lacks, and can choose the wrong order."], "values": {"formation_energy_eV_per_atom": -0.391, "energy_above_hull_meV_per_atom": 154, "cohesive_energy_eV_per_atom": 5.37, "band_gap_eV": 0.0, "states_at_fermi_level_per_eV_per_atom": 0.32, "unenhanced_sommerfeld_coefficient_mJ_per_K2_per_mol_of_atoms": 0.76, "density_g_per_cm3": 6.92, "volume_Å3_per_atom": 10.19, "magnetic_order": "antiferromagnetic", "kind_of_order_is_decided_in_this_method": true, "net_moment_μB_per_formula_unit": 0.0, "dimensions_of_bonding": 3, "is_polar": false, "nearest_neighbours_Å": {"Fe–B": 2.04, "Fe–Si": 2.37, "Ti–B": 2.41}, "neighbours": {"Ti": "3 B (1 at 2.41 and 2 at 2.56 Å), 10 Fe (2 at 2.54, 4 at 2.62 and 4 at 2.67 Å) and 2 Ti at 2.85 Å", "Fe1": "4 B at 2.05 Å, 6 Fe (4 at 2.49 and 2 at 2.85 Å) and 4 Ti at 2.54 Å", "Fe2": "2 B at 2.04 Å (89° apart), 2 Si at 2.37 Å, 6 Fe at 2.49 to 2.85 Å and 4 Ti (2 at 2.62 and 2 at 2.67 Å)", "Si": "8 Fe at 2.37 Å [cube]", "B": "6 Fe (4 at 2.04 and 2 at 2.05 Å) and 3 Ti (1 at 2.41 and 2 at 2.56 Å)"}, "shortest_distances_of_other_pairs_Å": {"Si–Si": 2.85, "Ti–Si": 3.12}, "lowest_mixture_of_other_formulas": [{"formula": "Fe2TiSi", "space_group": "Fm-3m", "share_of_atoms": 0.4, "formation_energy_eV_per_atom": -0.525, "structure_is_from": "the Materials Project"}, {"formula": "TiB2", "space_group": "P6/mmm", "share_of_atoms": 0.3, "formation_energy_eV_per_atom": -1.115, "structure_is_from": "the Materials Project"}, {"formula": "Fe", "share_of_atoms": 0.3}], "energy_above_that_mixture_meV_per_atom": 154}, "structure": {"cell": {"a": 8.449, "c": 2.854}, "sites": [["Ti", "4g", 0.1756, 0.6756, 0], ["Fe", "2c", 0, 0.5, 0.5], ["Fe", "8j", 0.0673, 0.2135, 0.5], ["Si", "2a", 0, 0, 0], ["B", "4g", 0.3771, 0.8771, 0]], "relaxed_in": "r²SCAN", "before_relaxation": {"source": "a calculated one from the Alexandria database", "space_group": "P4/mbm", "cell": {"a": 8.534, "c": 2.837}, "sites": [["Ti", "4g", 0.1751, 0.6751, 0], ["Fe", "2c", 0, 0.5, 0.5], ["Fe", "8j", 0.0683, 0.2131, 0.5], ["Si", "2a", 0, 0, 0], ["B", "4g", 0.3768, 0.8768, 0]]}}, "notes_on_the_results": {"notes": ["The formation energy is relative to ω-Ti (lower in r²SCAN than its usual form), ferromagnetic bcc Fe, diamond Si and α-rhombohedral B."]}, "run_times": {"relaxation_and_ground_state": ["The learned potential PET-OMat, first guess at the structure, which DFT may not use (20 atoms): 9 s on 4 vCPUs (Intel Xeon).", "r²SCAN single point, 2 runs (20 atoms): 19 s (40 k-points, spin-polarised) and 36 s (224 k-points, light settings) on 4 vCPUs.", "r²SCAN single point, 28 runs (spin-polarised): from 11 s (20 atoms, 224 k-points, light settings) to 65 s (40 atoms, 250 k-points) on 16 vCPUs (AMD EPYC), summing to 13 min.", "r²SCAN relaxation, 4 runs (spin-polarised): from 21 s (20 atoms, 180 k-points, 5 steps) to 70 s (40 atoms, 175 k-points, 4 steps) on 16 vCPUs (AMD EPYC), summing to 3.1 min.", "r²SCAN single point, 6 runs (20 atoms, spin-polarised, light settings): from 40 s to 3.2 min (both of those: 224 k-points) on 16 vCPUs (AMD EPYC), summing to 13 min.", "r²SCAN relaxation, with its SCF unconverged (20 atoms, 162 k-points, spin-polarised, 4 steps): 8.5 min on 16 vCPUs (AMD EPYC).", "r²SCAN relaxation (20 atoms, 162 k-points, spin-polarised, 14 steps): 31 min on 32 vCPUs (AMD EPYC).", "r²SCAN single point with band energies (40 atoms, 250 k-points, bands at 77 k-points, spin-polarised): 59 s on 16 vCPUs (AMD EPYC).", "Together these used 27 vCPU-hours."]}}